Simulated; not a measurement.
{"title": "Dissociative adsorption, on bare monoclinic WO₃(001): HfCl₄ dissociates at its bond to Cl", "sort": "dissociative adsorption", "process": "Steps of this sort occur in chemical vapour and atomic layer deposition. These molecules and this surface are one of many combinations that were calculated for comparison, and need not be a working process.", "equation": "HfCl₄ → HfCl₃* + Cl*", "notation": "A star marks what is bound to the surface.", "surface": "bare monoclinic WO₃(001)", "molecules": ["HfCl₄, hafnium tetrachloride"], "series": [{"series": "on several surfaces: HfCl₄ dissociates at its bond to Cl", "what_changes": "the surface", "here": "bare monoclinic WO₃(001)"}, {"series": "on bare monoclinic WO₃(001): MCl₄ dissociates at its bond to Cl", "what_changes": "the central atom M", "here": "Hf"}, {"series": "on bare monoclinic WO₃(001): HfL₄ dissociates at its bond to L", "what_changes": "the ligand L", "here": "Cl"}], "method": {"slab": "The slab was cut from the bulk crystal, with 4 layers of octahedra, of which the lowest 2 are held. Half of the outer W keep their upright O. Its back is bare and relaxed. The cell has r²SCAN+rVV10's own lattice constants. The crystal's relaxed lattice is up to 2.5% from the measured one (Acta Cryst. B 25, 1420), and the slab's W planes lie 3 to 4% further apart than in that relaxed crystal. For this record DFT relaxed all but the 64 held atoms of the slab's 128 (W₃₂O₉₆), in a periodic cell of 10.42 by 10.42 Å at 90° (1.08 nm²) that is 32.5 Å high.", "dft": "Plane-wave PAW DFT in our DFT code, with a cutoff of 540 eV (around which the plane waves fade out), a 2×2 mesh of k-points shifted from Γ by 0.5 and 0.5 of a step, Gaussian smearing of 0.01 eV and a dipole correction. Each gas is one molecule in a box, at the same cutoff. Structures were converged on r²SCAN+rVV10's own forces, to 0.03 eV/Å unless a doubt says otherwise, by our optimiser, in which a learned potential only chooses the next point. Each energy is then a single point with a search for lower electronic states, magnetic ones included. The values in HSE06-D3(BJ), rev-vdW-DF2, RPBE and ωB97M-V are such single points on r²SCAN+rVV10's structures, and not those methods' own minima or saddles. RPBE has no dispersion term, so can put a state that dispersion binds, as it does a large adsorbed molecule, far too high.", "search": "Paths were searched with the potential PET-MAD (PET-MAD-S 1.6, learned from r²SCAN without spin), with D3(BJ) added. From 10 choices of reacting atoms it relaxed 216 poses with the bonds half made, tried to climb from 32 of them to saddles, and drove the bonds from 20 other starts, and found 21 paths, repeats included. The choices were of these sorts: with the molecule's Hf brought to an O atom bonded to one W, and its Cl to a W atom bonded to five O; with the molecule's Hf brought to an O atom bonded to two W, and its Cl to a W atom bonded to five O, across the bond between those; with the molecule's Hf brought to an O atom bonded to two W, and its Cl to a W atom bonded to five O. A second learned potential made 154 further searches for saddles and relaxed 200 poses of the adsorbed gas. 2 of the lowest paths were then tried in DFT. The record gives one that runs downhill from the gas if there is one, and otherwise the lowest, preferring those without side reactions. Each saddle has a negative curvature in DFT, and was followed down on both sides. A lower path, or another reaction altogether, may exist. Any barrier between the gas and the path's start wasn't searched for in DFT.", "zero_point_terms": "They are harmonic, from the vibrations of 13 atoms at and around the reacting bonds, with all the others held. Each is for r²SCAN+rVV10's own states, and needn't suit a method whose value is between others.", "warnings": "The optimiser's points go through the program's interface for dynamics, which can warn of a trajectory's energy whenever the search jumps to an unrelated structure. A real change of electronic state at a given structure shows against its single point, and is then listed as a doubt."}, "known_errors": ["This sort of step missed our check against measurements. Against 2 measured activation energies of water's and methanol's sticking on Si(001), with zero-point terms added, r²SCAN+rVV10 was off by 0.45 eV on average (123% of their mean size), and too low in each. On the same structures the error was 0.27 eV (74%) in HSE06-D3(BJ), 0.33 eV (92%) in rev-vdW-DF2, 0.15 eV (40%) in RPBE. An apparent activation energy of sticking is only a rough measure of the saddle's energy from the gas. No precursor was checked.", "In 97 random steps of this kind, searched with one potential, a second search with twice the tries found a path more than 0.1 eV lower, or one with no barrier, in 16, where barriers averaged 0.9 eV. Three slower ones hadn't ended, and neither search can find a mechanism that wasn't among its routes.", "On our structures, mostly of non-metals, VASP's single points repeated 133 of r²SCAN+rVV10's barriers to 0.008 eV on average (1% of their mean size), and 159 reaction energies to 0.012 eV (1%). A finer k-mesh moved such values by under 0.01 eV on average (under 1%), and by 0.17 eV at most.", "Energies are electronic ones, extrapolated to no smearing, with no zero-point, thermal or entropy terms and no spin–orbit coupling. They hold for this slab and coverage, and the slab's size wasn't varied for this case."], "doubts": ["Some of these results are doubtful; see the notes after them."], "reacting_bonds": {"site_and_mechanism": "with the molecule's Hf brought to an O atom bonded to one W, and its Cl to a W atom bonded to five O", "bonds_to_form": ["Hf129–O127", "Cl131–W110"], "bonds_to_break": ["Hf129–Cl131"]}, "outcome": "Two saddles were found on the path.", "values": [{"quantity": "barrier", "definition": "The energy of saddle 1 less that of the adsorbed complex. It's the path's largest rise from a minimum to a later saddle. The path itself starts 0.21 eV above the latter, and no barrier between those two was calculated. In HSE06-D3(BJ), rev-vdW-DF2 and RPBE, another of the path's saddles or minima gives a larger value, which is the one given.", "eV": {"r²SCAN+rVV10": 0.48, "HSE06-D3(BJ)": 0.69, "rev-vdW-DF2": 0.52, "RPBE": 1.0, "ωB97M-V": 0.44}, "agreement": "The slab's 4 methods with dispersion span 0.25 eV, or 52% of r²SCAN+rVV10's value.", "zero_point_term_to_add_eV": {"r²SCAN+rVV10": 0.0}}, {"quantity": "saddle's energy from the gas", "definition": "The energy of saddle 1 less that of the reactants apart. It's negative where the saddle lies below the gas's level. In HSE06-D3(BJ), rev-vdW-DF2 and RPBE, another of the path's saddles or minima gives a larger value, which is the one given.", "eV": {"r²SCAN+rVV10": -1.08, "HSE06-D3(BJ)": -0.81, "rev-vdW-DF2": -0.7, "RPBE": 1.23, "ωB97M-V": -1.09}, "agreement": "The slab's 4 methods with dispersion agree on the sign, and span 0.39 eV, or 36% of r²SCAN+rVV10's value. RPBE, without dispersion, has the opposite sign to r²SCAN+rVV10.", "zero_point_term_to_add_eV": {"r²SCAN+rVV10": 0.03}}, {"quantity": "reverse barrier", "definition": "The energy of saddle 1 less that of the path's end. It's the largest such rise on the way back from the path's end. In HSE06-D3(BJ), rev-vdW-DF2 and RPBE, another of the path's saddles or minima gives a larger value, which is the one given.", "eV": {"r²SCAN+rVV10": 0.15, "HSE06-D3(BJ)": 0.06, "rev-vdW-DF2": 0.1, "RPBE": 0.03, "ωB97M-V": 0.17}, "agreement": "The slab's 4 methods with dispersion span 0.11 eV, or 73% of r²SCAN+rVV10's value.", "zero_point_term_to_add_eV": {"r²SCAN+rVV10": -0.02}}, {"quantity": "largest rise", "definition": "Each method's own largest rise from one state to a later one, between the reactants and the products, among the states that it calculated. In r²SCAN+rVV10 it's from the adsorbed complex to saddle 1.", "eV": {"r²SCAN+rVV10": 0.48, "HSE06-D3(BJ)": 0.69, "rev-vdW-DF2": 0.52, "RPBE": 1.23, "ωB97M-V": 0.44}, "agreement": "The slab's 4 methods with dispersion span 0.25 eV, or 52% of r²SCAN+rVV10's value.", "zero_point_term_to_add_eV": {"r²SCAN+rVV10": 0.0}}, {"quantity": "adsorption energy", "definition": "The energy of the adsorbed complex less that of the reactants apart. It's negative where the gas binds, before it reacts. Only places near the reacting sites were searched.", "eV": {"r²SCAN+rVV10": -1.56, "HSE06-D3(BJ)": -1.5, "rev-vdW-DF2": -1.22, "RPBE": 0.24, "ωB97M-V": -1.53}, "agreement": "The slab's 4 methods with dispersion agree on the sign, and span 0.34 eV, or 22% of r²SCAN+rVV10's value. RPBE, without dispersion, has the opposite sign to r²SCAN+rVV10.", "zero_point_term_to_add_eV": {"r²SCAN+rVV10": 0.03}}, {"quantity": "reaction energy", "definition": "The energy of the path's end less that of the reactants apart. It's negative where the step releases energy. The product is the minimum in which this path ends, and may not be the lowest.", "eV": {"r²SCAN+rVV10": -1.23, "HSE06-D3(BJ)": -0.87, "rev-vdW-DF2": -0.8, "RPBE": 1.21, "ωB97M-V": -1.27}, "agreement": "The slab's 4 methods with dispersion agree on the sign, and span 0.47 eV, or 38% of r²SCAN+rVV10's value. RPBE, without dispersion, has the opposite sign to r²SCAN+rVV10.", "zero_point_term_to_add_eV": {"r²SCAN+rVV10": 0.05}}], "rate_constants": {"about": "log₁₀ of rates in s⁻¹ over one saddle at one site, by harmonic transition-state theory. Each takes its method's energies, and r²SCAN+rVV10's quantum vibrations of the atoms that the zero-point terms cover, with those under 50 cm⁻¹ raised to that. The spread is that of the methods with dispersion. It isn't the whole error, since tunnelling, other paths, anharmonic motion and the other atoms' entropy are left out. None is given where a barrier is too low for the theory, or from a molecule that the method binds by under 3kT. They haven't been checked against measurements, and aren't rates of growth or etching.", "tables": [{"of": "From the adsorbed complex over saddle 1. The molecule can desorb instead, so this doesn't rank gases by how readily they react. In HSE06-D3(BJ), rev-vdW-DF2 and RPBE another saddle or minimum gives a larger rise, so there the step is probably slower.", "rates": [{"celsius": 100, "log10_per_second": {"r²SCAN+rVV10": 5.6, "HSE06-D3(BJ)": 6.2, "rev-vdW-DF2": 5.9, "RPBE": null, "ωB97M-V": 6.1}, "spread_in_decades": 0.6}, {"celsius": 200, "log10_per_second": {"r²SCAN+rVV10": 7.0, "HSE06-D3(BJ)": 7.4, "rev-vdW-DF2": 7.2, "RPBE": null, "ωB97M-V": 7.4}, "spread_in_decades": 0.4}, {"celsius": 300, "log10_per_second": {"r²SCAN+rVV10": 7.9, "HSE06-D3(BJ)": 8.3, "rev-vdW-DF2": 8.0, "RPBE": null, "ωB97M-V": 8.2}, "spread_in_decades": 0.4}, {"celsius": 400, "log10_per_second": {"r²SCAN+rVV10": 8.5, "HSE06-D3(BJ)": 8.8, "rev-vdW-DF2": 8.6, "RPBE": null, "ωB97M-V": 8.8}, "spread_in_decades": 0.3}]}, {"of": "Backwards from the path's end over saddle 1. In HSE06-D3(BJ), rev-vdW-DF2 and RPBE another saddle or minimum gives a larger rise, so there the step is probably slower.", "rates": [{"celsius": 100, "log10_per_second": {"r²SCAN+rVV10": 10.9, "HSE06-D3(BJ)": null, "rev-vdW-DF2": null, "RPBE": null, "ωB97M-V": 10.6}}, {"celsius": 200, "log10_per_second": {"r²SCAN+rVV10": 11.3, "HSE06-D3(BJ)": null, "rev-vdW-DF2": null, "RPBE": null, "ωB97M-V": 11.1}}, {"celsius": 300, "log10_per_second": {"r²SCAN+rVV10": 11.6, "HSE06-D3(BJ)": null, "rev-vdW-DF2": null, "RPBE": null, "ωB97M-V": 11.4}}, {"celsius": 400, "log10_per_second": {"r²SCAN+rVV10": 11.8, "HSE06-D3(BJ)": null, "rev-vdW-DF2": null, "RPBE": null, "ωB97M-V": 11.6}}]}]}, "notes": ["A separate search over sites and conformers found no product of this equation alone that lies more than 0.05 eV below this path's.", "The first search's path had its top at -1.08 eV from the reactants apart in r²SCAN+rVV10, and a saddle at which none of the step's bonds was clearly changing. So the search was repeated from another seed. That gave a path whose saddles and end reach -1.12 eV, and whose last energy, with any further reactions, is -1.24 eV. It was less sound or not clearly better, so this record gives the first. The first's last energy is -1.24 eV.", "HSE06-D3(BJ)'s values are less sure, since the program warned of the surface before the step, saddle 1, saddle 2, the path's end and the adsorbed complex (dispersion reference change)."], "states": {"about": "All of these are r²SCAN+rVV10's, unless a key names another method. An atom's number is its place in the cell, and a bonded neighbour is any atom within about 1.3 times the sum of the covalent radii, which at a saddle can be a mere contact. Energies count from the surface before the step, with any arriving gas far away. An imaginary wavenumber is from DFT's curvature along a direction that the optimiser's model gave, so its size is a lower limit. A slab's gap and edges are those of the whole thin slab at its k-points, surface states and underside included, so they aren't the material's own. Those points omit Γ, so they can overstate even the slab's gap, and serve only to compare states. Where a molecule has no bound empty level, its LUMO is a state of its box. The dipole is the whole cell's, and is positive where its positive end is on top.", "in_order": [{"state": "the surface before the step", "is": "a minimum", "bonded_neighbours_Å": {"W110": "O94 1.73, O111 1.85, O119 1.86, O103 1.90, O114 1.92", "O127": "W115 1.69"}, "bader_charges_e": {"W110": 3.13, "O127": -0.79}, "gap_eV": {"r²SCAN+rVV10": 2.05, "HSE06-D3(BJ)": 2.95}, "band_edges_from_the_vacuum_eV": {"r²SCAN+rVV10": {"highest_filled": -8.37, "lowest_empty": -6.32}, "HSE06-D3(BJ)": {"highest_filled": -9.12, "lowest_empty": -6.17}}, "dipole_e_Å": -0.01}, {"state": "the arriving gas", "is": "a molecule of HfCl₄", "lengths_Å": {"Hf129–Cl131": 2.3}, "bonded_neighbours_Å": {"Hf129": "Cl131 2.30, Cl130 2.30, Cl132 2.30, Cl133 2.30", "Cl131": "Hf129 2.30"}, "bader_charges_e": {"Hf129": 2.39, "Cl131": -0.6}, "homo_lumo_gap_eV": {"r²SCAN+rVV10": 5.88, "HSE06-D3(BJ)": 6.82}}, {"state": "the adsorbed complex", "is": "a minimum off the path, the lowest that was found with the gas whole, which may lie at another site", "energy_eV": -1.56, "lengths_Å": {"Hf129–Cl131": 2.3, "Hf129–O127": 2.14, "Cl130–W110": 2.9}, "bonded_neighbours_Å": {"W110": "O94 1.74, O111 1.84, O119 1.88, O103 1.90, O114 1.93, Cl130 2.90", "O127": "W115 1.75, Hf129 2.14", "Hf129": "O127 2.14, Cl131 2.30, Cl133 2.32, Cl130 2.42, Cl132 2.42", "Cl130": "Hf129 2.42, W110 2.90", "Cl131": "Hf129 2.30"}, "bader_charges_e": {"W110": 3.13, "O127": -1.03, "Hf129": 2.49, "Cl130": -0.63, "Cl131": -0.57, "sum over the atoms from the gas": 0.07}, "gap_eV": {"r²SCAN+rVV10": 1.72, "HSE06-D3(BJ)": 2.46}, "dipole_e_Å": -0.28, "other_bonds_since_the_reactants": "W107–Cl132 and W110–Cl130 formed"}, {"state": "the path's start", "is": "a minimum", "energy_eV": -1.35, "lengths_Å": {"Hf129–O127": 2.15, "Cl131–W110": 2.87, "Hf129–Cl131": 2.44}}, {"state": "saddle 1", "is": "a saddle", "energy_eV": -1.08, "lengths_Å": {"Hf129–O127": 2.08, "Cl131–W110": 2.92, "Hf129–Cl131": 2.53}, "angles_deg": {"Cl131–Hf129–O127": 76, "Hf129–Cl131–W110": 124}, "imaginary_wavenumber_per_cm": 16, "bonded_neighbours_Å": {"W110": "O94 1.74, O119 1.84, O111 1.84, O103 1.95, O114 1.95, Cl131 2.92", "O127": "W115 1.77, Hf129 2.08", "Hf129": "O127 2.08, Cl133 2.30, Cl130 2.35, Cl132 2.37, Cl131 2.53", "Cl131": "Hf129 2.53, W110 2.92"}, "bader_charges_e": {"W110": 3.13, "O127": -1.04, "Hf129": 2.49, "Cl131": -0.66, "sum over the atoms from the gas": 0.03}, "gap_eV": {"r²SCAN+rVV10": 1.55, "HSE06-D3(BJ)": 2.25}, "dipole_e_Å": -0.37}, {"state": "intermediate 1", "is": "a minimum", "energy_eV": -1.18, "lengths_Å": {"Hf129–O127": 2.11, "Cl131–W110": 2.75, "Hf129–Cl131": 2.63}, "other_bonds_since_the_reactants": "W108–Cl132 and O122–Hf129 formed"}, {"state": "saddle 2", "is": "a saddle", "energy_eV": -1.12, "lengths_Å": {"Hf129–O127": 2.06, "Cl131–W110": 2.5, "Hf129–Cl131": 3.14}, "angles_deg": {"Cl131–Hf129–O127": 64, "Hf129–Cl131–W110": 117}, "imaginary_wavenumber_per_cm": 44, "bonded_neighbours_Å": {"W110": "O94 1.77, O119 1.82, O114 1.87, O111 1.95, O103 2.00, Cl131 2.50", "O127": "W115 1.79, Hf129 2.06", "Hf129": "O127 2.06, O122 2.23, Cl130 2.31, Cl133 2.31, Cl132 2.45, Cl131 3.14", "Cl131": "W110 2.50, Hf129 3.14"}, "bader_charges_e": {"W110": 3.12, "O127": -1.04, "Hf129": 2.52, "Cl131": -0.61, "sum over the atoms from the gas": 0.14}, "gap_eV": {"r²SCAN+rVV10": 1.44, "HSE06-D3(BJ)": 2.2}, "dipole_e_Å": -0.38, "other_bonds_since_the_reactants": "W108–Cl132 and O122–Hf129 formed"}, {"state": "the path's end", "is": "a minimum", "energy_eV": -1.23, "lengths_Å": {"Hf129–O127": 2.04, "Cl131–W110": 2.39, "Hf129–Cl131": 4.04}, "bonded_neighbours_Å": {"W110": "O94 1.78, O119 1.83, O114 1.84, O103 2.01, O111 2.02, Cl131 2.39", "O127": "W115 1.80, Hf129 2.04", "Hf129": "O127 2.04, O122 2.16, Cl133 2.30, Cl130 2.30, Cl132 2.43", "Cl131": "W110 2.39"}, "bader_charges_e": {"W110": 3.11, "O127": -1.05, "Hf129": 2.52, "Cl131": -0.55, "sum over the atoms from the gas": 0.19}, "gap_eV": {"r²SCAN+rVV10": 1.39, "HSE06-D3(BJ)": 2.12}, "dipole_e_Å": -0.28, "other_bonds_since_the_reactants": "W108–Cl132 and O122–Hf129 formed"}]}, "structures": {"about": "Positions in Å of the reacting groups and the atoms that hold them, with the vacuum along +z. The slab is periodic in its plane, so two bonded atoms may be printed a cell apart. The minima and saddles are r²SCAN+rVV10's.", "the path's start": "O94 9.39 0.62 17.76; O103 8.37 2.37 19.72; W108 14.61 0.93 19.47; W110 9.56 0.88 19.47; O111 10.98 2.05 19.49; O114 8.04 -0.16 20.11; W115 12.08 3.61 20.02; O119 10.60 -0.59 19.91; O122 13.56 2.44 19.75; O127 11.96 3.22 21.73; Hf129 12.07 1.73 23.28; Cl130 12.02 3.41 24.85; Cl131 9.90 1.18 22.31; Cl132 14.31 1.33 22.47; Cl133 12.02 -0.12 24.67", "saddle 1": "O94 9.34 0.62 17.77; O103 8.37 2.36 19.79; W108 14.53 0.98 19.49; W110 9.56 0.85 19.48; O111 10.97 2.04 19.43; O114 8.02 -0.14 20.14; W115 11.96 3.67 19.91; O119 10.57 -0.64 19.85; O122 13.48 2.40 20.02; O127 11.64 3.51 21.64; Hf129 12.45 2.24 23.08; Cl130 13.91 4.06 23.38; Cl131 10.37 1.04 22.28; Cl132 14.17 0.69 22.61; Cl133 11.78 2.02 25.27", "saddle 2": "O94 9.33 0.63 17.75; O103 8.33 2.37 19.69; W108 14.55 1.01 19.53; W110 9.48 0.74 19.50; O111 10.95 2.02 19.31; O114 7.92 -0.16 20.01; W115 11.80 3.61 19.74; O119 10.53 -0.73 19.73; O122 13.38 2.33 20.28; O127 11.56 3.58 21.52; Hf129 12.92 2.37 22.46; Cl130 14.22 4.19 23.03; Cl131 10.11 1.09 21.90; Cl132 14.75 0.75 22.26; Cl133 12.16 1.70 24.54", "the path's end": "O94 9.41 0.63 17.73; O103 8.36 2.41 19.50; W108 14.63 0.98 19.47; W110 9.43 0.72 19.52; O111 11.01 1.98 19.39; O114 7.87 -0.18 19.87; W115 11.83 3.53 19.80; O119 10.55 -0.70 19.81; O122 13.54 2.38 20.26; O127 11.74 3.48 21.60; Hf129 13.39 2.58 22.40; Cl130 14.52 4.46 23.11; Cl131 9.64 1.20 21.84; Cl132 15.11 0.87 22.17; Cl133 12.36 1.61 24.22"}, "notes_on_the_results": {"doubts": ["At saddle 1 none of the step's own bonds is clearly forming or breaking: each is either well beyond a bond's length or little changed by the unstable mode, in which Cl130 moves most. So it's either a very loose saddle or that of another motion on the way, such as a group's turning. Values that rest on it are this path's, and a better path may lie lower."]}, "run_times": ["search for the step's paths with the learned potential PET-MAD and D3(BJ), 2 runs (133 atoms): 3,581 to 7,436 s each on 16 vCPUs (AMD EPYC, Intel Xeon).", "first guesses at the step's saddles with the learned potential PET-MAD and D3(BJ), 2 runs (133 atoms): 544 to 551 s each on 16 vCPUs (AMD EPYC).", "searches for saddles and their ends with a learned potential, and not DFT, 6 runs (133 atoms): 28 to 288 s each on one shared H100.", "turning groups about their bonds, with no energies, 2 runs: 2 s each on 4 vCPUs (AMD EPYC).", "relaxations with a learned potential, and not DFT, 3 runs (133 atoms): 39 to 52 s each on one shared H100.", "checks of the proposed structures with the learned potential PET-MAD and D3(BJ), 3 runs (133 atoms): 32 to 1,919 s each on 8 vCPUs (AMD EPYC).", "r²SCAN+rVV10 relaxation in our DFT code, with the learned potential PET-MAD choosing the steps, 21 runs (128 to 133 atoms): 126 to 2,483 s each on 16 vCPUs (AMD EPYC, AMD EPYC 9755, Intel Xeon).", "r²SCAN+rVV10 single point in our DFT code, with a search for lower electronic states, 26 runs (128 to 133 atoms): 265 to 1,262 s each on 16 vCPUs (AMD EPYC, AMD EPYC 9755, Intel Xeon).", "r²SCAN+rVV10 relaxation of a molecule in our DFT code, with the learned potential PET-MAD choosing the steps (5 atoms): 17 s on 8 vCPUs (AMD EPYC).", "r²SCAN+rVV10 single point of a molecule in our DFT code, with a search for lower electronic states (5 atoms): 31 s on 8 vCPUs (AMD EPYC).", "r²SCAN+rVV10 search for saddles and their ends in our DFT code, with the learned potential PET-MAD choosing the steps, 2 runs (133 atoms): 6,603 to 19,447 s each on 16 vCPUs (AMD EPYC, Intel Xeon).", "search for the lowest product with the learned potential PET-MAD and D3(BJ) (133 atoms): 564 s on 16 vCPUs (Intel Xeon).", "rev-vdW-DF2 single point of a molecule in our DFT code, with a search for lower electronic states (5 atoms): 22 s on 8 vCPUs (AMD EPYC).", "RPBE single point of a molecule in our DFT code, with a search for lower electronic states (5 atoms): 8 s on 8 vCPUs (AMD EPYC).", "HSE06-D3(BJ) single point of a molecule in our DFT code, with a search for lower electronic states (5 atoms): 24 s on 8 vCPUs (AMD EPYC).", "ωB97M-V single point of a molecule in our DFT code, with a search for lower electronic states (5 atoms): 49 s on 8 vCPUs (AMD EPYC).", "rev-vdW-DF2 single point in our DFT code, with a search for lower electronic states (128 atoms): 153 s on 16 vCPUs (AMD EPYC).", "RPBE single point in our DFT code, with a search for lower electronic states (128 atoms): 207 s on 16 vCPUs (Intel Xeon).", "HSE06-D3(BJ) single point in our DFT code, with a search for lower electronic states (128 atoms): 3,802 s on 16 vCPUs (Intel Xeon).", "a run of our DFT code that needed more memory, 2 runs (128 to 133 atoms): 2,412 to 2,937 s each on 16 vCPUs (Intel Xeon).", "ωB97M-V single point in our DFT code, with a search for lower electronic states (128 atoms): 2,687 s on 32 vCPUs (Intel Xeon).", "rev-vdW-DF2 single points on 4 structures in our DFT code, with a search for lower electronic states (133 atoms): 989 s on 16 vCPUs (Intel Xeon).", "RPBE single points on 4 structures in our DFT code, with a search for lower electronic states (133 atoms): 783 s on 16 vCPUs (Intel Xeon 6975P-C).", "HSE06-D3(BJ) single points on 4 structures in our DFT code, with a search for lower electronic states (133 atoms): 9,038 s on 16 vCPUs (Intel Xeon).", "ωB97M-V single points on 4 structures in our DFT code, with a search for lower electronic states (133 atoms): 12,758 s on 32 vCPUs (Intel Xeon).", "r²SCAN+rVV10 force constants by finite differences in our DFT code, 8 runs (128 to 133 atoms): 1,522 to 5,140 s each on 16 vCPUs (AMD EPYC, Intel Xeon).", "r²SCAN+rVV10 force constants by finite differences in our DFT code (5 atoms): 82 s on 8 vCPUs (AMD EPYC).", "rev-vdW-DF2 single points on 3 structures in our DFT code, with a search for lower electronic states (133 atoms): 1,384 s on 16 vCPUs (Intel Xeon).", "RPBE single points on 3 structures in our DFT code, with a search for lower electronic states (133 atoms): 375 s on 16 vCPUs (AMD EPYC).", "HSE06-D3(BJ) single points on 3 structures in our DFT code, with a search for lower electronic states (133 atoms): 108 s on one H100.", "ωB97M-V single points on 3 structures in our DFT code, with a search for lower electronic states (133 atoms): 345 s on one H100."]}